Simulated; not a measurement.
{"formula": "K2PuZrS4", "space_group": "P2/m", "property": "Bader charges", "method": {"name": "r²SCAN, with Bader's analysis of the density", "program": "our DFT code", "known_error": "In our tests on over 100 crystals, our DFT code's and VASP's mean charges of an element differed by 0.01 e in the median, and by about 0.3 e at most, in perchlorates, where our DFT code's match a calculation with all the electrons."}, "notes": ["A Bader charge is not an oxidation state: in a salt it's usually smaller, and in an alloy it also counts how the atoms share the space.", "Our own script averages the atoms' charges, and gives any maximum of the density on a bond between two like atoms of a non-metal or metalloid to those atoms.", "Electrons between the atoms, as in an electride, count as an atom's unless the density has a maximum there.", "The values leave out spin–orbit coupling.", "The remaining notes are on the crystal's structure and ground state.", "A partly filled 5f shell has several states in r²SCAN, and a calculation can end in one that is up to 0.1 eV per atom above the lowest, with another gap and another ranking of the magnetic orders. In our tests, r²SCAN's volumes for metals with moments on plutonium ran from 6% too small to 10% too large.", "The ground state's moments on plutonium are the spins alone, without the orbital moments that spin–orbit coupling brings. The real moments on plutonium, and their order, may be quite different, and in many such metals they vanish.", "DFT can miss strong correlation in the 5f bands of plutonium, so the real states at the Fermi level may be quite different.", "r²SCAN can give a metal moments that are too large, or that the real one lacks, and can choose the wrong order."], "caution": "The crystal's structure or ground state is in some doubt; see the notes after the results.", "structure": {"cell": {"a": 6.946, "b": 3.936, "c": 7.658, "beta": 107.08}, "sites": [["K", "1a", 0, 0, 0], ["K", "1e", 0.5, 0.5, 0], ["Pu", "1f", 0, 0.5, 0.5], ["Zr", "1g", 0.5, 0, 0.5], ["S", "2m", 0.255, 0, 0.7045], ["S", "2n", 0.2836, 0.5, 0.3013]], "relaxed_in": "r²SCAN", "starting_structure": "a calculated one from the Alexandria database"}, "values": {"mean_charges_e": {"K": 0.8, "Pu": 1.7, "Zr": 2.05, "S": -1.34}, "mean_basin_volumes_Å3": {"K": 20.8, "Pu": 20.9, "Zr": 14.0, "S": 30.9}}, "ground_state": {"method": "r²SCAN", "program": "our DFT code", "energy_above_hull_meV_per_atom": 23, "magnetic_order": "antiferromagnetic", "kind_of_order_is_decided_in_this_method": false}, "notes_on_the_results": {"notes": ["The remaining notes are on the crystal's structure and ground state.", "The magnetic order is undecided, since the lowest states are too close to rank with confidence."]}, "run_times": {"this_property": ["Our DFT code, r²SCAN single point with Bader charges (16 atoms, 252 k-points, spin-polarised): 8.3 min on 16 vCPUs (Intel Xeon)."]}}